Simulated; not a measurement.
{"formula": "CeTe", "space_group": "Pm-3m", "property": "plasma frequency and Fermi velocity", "method": {"name": "r²SCAN+rVV10", "program": "The DFT code and BoltzTraP2 26.3.1", "known_error": "In our tests on 28 metals, its plasma frequencies missed the measured ones by 13% in the median and were mostly too high, most of all in the magnets Fe and FeSn, at 1.7 and 2.6 times the measured."}, "notes": ["BoltzTraP2 interpolated the bands from 371 irreducible k-points. The sums over the Fermi surface are at 300 K, without spin–orbit coupling, averaged over magnetic domains. The plasma frequency is Drude's, unscreened. All electrons are taken to have one mean free path λ, which isn't calculated. Correlations that make electrons heavier are left out.", "These are the figures of the magnetic order that is given, and can change much with that order.", "Where Ce's 4f states lie at the Fermi level, their correlation can make the real velocity and plasma frequency far lower.", "The remaining notes are on the crystal's structure and ground state.", "r²SCAN leaves the 4f electron of trivalent Ce at the Fermi level, which can make an insulator a metal. A partly filled 4f shell has several states in r²SCAN, and a calculation can end in one that is up to 0.1 eV per atom above the lowest.", "r²SCAN+rVV10 can give a metal moments that are too large, or that the real one lacks, and can choose the wrong order."], "caution": "The crystal's structure or ground state is in some doubt; see the notes after the results.", "structure": {"cell": {"a": 3.893}, "sites": [["Ce", "1a", 0, 0, 0], ["Te", "1b", 0.5, 0.5, 0.5]], "relaxed_in": "r²SCAN+rVV10", "starting_structure": "a calculated one from the Open Quantum Materials Database"}, "values": {"plasma_frequency_eV": 2.56, "rms_fermi_velocity_1e5_m_per_s": 3.46, "resistivity_times_mean_free_path_1e-16_ohm_m2": 28.7, "spin_polarisation_of_current_percent": 24}, "ground_state": {"method": "r²SCAN+rVV10", "program": "dft", "energy_above_hull_meV_per_atom": 94, "magnetic_order": "ferromagnetic", "kind_of_order_is_decided_in_this_method": false}, "notes_on_the_results": {"notes": ["The mean plasma frequency is 2.02 eV for the majority spin and 1.57 eV for the minority spin, which add in squares. In these sums the two spins have 0.49 and 0.12 states per eV and atom, with root-mean-square velocities of 3.05 and 4.80 × 10⁵ m/s. With one relaxation time, the current's spin polarisation is 24%, in favour of the majority spin.", "The remaining notes are on the crystal's structure and ground state.", "The crystal lies 94 meV per atom above another structure of this formula, a measured one (COD 9008617) in space group Fm-3m.", "The magnetic order is undecided, since the states that were compared may fill their orbitals differently."]}, "run_times": {"this_property": ["r²SCAN+rVV10 single point with band energies (2 atoms, 3,456 k-points, bands at 144 k-points, spin-polarised): 2.4 min on 4 vCPUs (Intel Xeon).", "r²SCAN+rVV10 single point with band energies, 2 runs (2 atoms, 3,456 k-points, spin-polarised): 42 s (bands at 320 k-points) and 51 s (bands at 371 k-points) on 16 vCPUs (Intel Xeon).", "BoltzTraP2, band interpolation and Boltzmann transport, 2 runs (2 atoms, 7 bands): 7 s (144 irreducible k-points) and 8 s (371 irreducible k-points) on 4 vCPUs (Intel Xeon).", "Together these used 35 vCPU-minutes."]}}